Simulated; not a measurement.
{"formula": "Ca3Ru2O7", "space_group": "Cmc2_1", "property": "pair of antisites", "of": {"defect": "Ca and Ru on each other's sites", "charge": 0}, "method": {"name": "r²SCAN supercell, relaxed in a fixed cell", "program": "dft", "known_error": "It wasn't checked against measurement; in seven tests a larger cell changed it by up to 0.34 eV, and may change it by more where the two atoms aren't neighbours or leave their sites."}, "notes": ["Two nearby atoms of unlike elements, from among Ca and Ru, were exchanged in a ferromagnetic supercell of 96 atoms that repeats every 11.1 Å, and all atoms were relaxed in the fixed cell.", "An element's sites are numbered in the order in which the structure lists them.", "The remaining notes are on the crystal's structure and ground state.", "Without a U, r²SCAN can turn an insulating oxide or halide with moments into a metal.", "r²SCAN can give a metal moments that are too large, or that the real one lacks, and can choose the wrong order."], "caution": "The crystal's structure or ground state is in some doubt; see the notes after the results.", "structure": {"cell": {"a": 19.454, "b": 5.374, "c": 5.548}, "sites": [["Ca", "4a", 0, 0.2338, 0], ["Ca", "8b", 0.1884, 0.2431, 0.1151], ["Ru", "8b", 0.0988, 0.2526, 0.5595], ["O", "4a", 0, 0.338, 0.5803], ["O", "8b", 0.0806, 0.0519, 0.2602], ["O", "8b", 0.1169, 0.4504, 0.8542], ["O", "8b", 0.1987, 0.1794, 0.5382]], "relaxed_in": "r²SCAN", "starting_structure": "a calculated one from the Materials Project"}, "values": {"energy_to_exchange_two_nearby_atoms_eV": 2.15}, "ground_state": {"method": "r²SCAN", "program": "dft", "energy_above_hull_meV_per_atom": 8, "magnetic_order": "ferromagnetic", "kind_of_order_is_decided_in_this_method": false}, "notes_on_the_results": {"notes": ["The cheapest pair is Ca2–Ru (3.02 Å), whose exchange takes 2.15 eV.", "The mean distance to the atoms that were nearest to each site goes from 2.38 to 2.06 Å with Ru on Ca2's site (6 O, which end at 1.93 to 2.13 Å) and from 1.99 to 2.23 Å with Ca on Ru's site (6 O, which end at 2.14 to 2.36 Å). The distances that shorten by 0.4 Å or more, to under 3.6 Å, are 1 O–Ru from 2.38 to 1.93 Å, 2 O–Ru from 2.50 to 2.07 Å, 1 Ca–O from 3.98 to 3.18 Å, 1 Ca–O from 4.15 to 3.34 Å, 1 O–O from 3.38 to 2.79 Å, 1 O–O from 3.50 to 2.91 Å and 5 more, which may include new bonds. Besides, 2 O move by 0.7 Å.", "The exchanged atoms' moments: Ru +1.0 μB, against +1.1 on its own site. Each is counted in a sphere whose size follows the atom's shortest bond, so part of a change can come from that.", "A learned potential (PET-OMat) gave DFT its first guesses, and found no other low minimum by pushing the atoms around this pair, leaving aside any in which it goes back. Also relaxed: Ca2–Ru (3.20 Å), 0.22 eV higher; Ca2–Ru (3.24 Å), 0.28 eV higher; Ca1–Ru (3.11 Å), 1.07 eV higher. That comparison is only on the relaxation's coarser k-points. Further pairs were relaxed only with that potential, which puts Ca1–Ru (3.38 Å) and Ca1–Ru (3.26 Å) higher, though it can misrank them.", "The remaining notes are on the crystal's structure and ground state.", "Learned potentials relaxed some other structures of this formula and put them higher, and DFT didn't calculate them, so one may still be lower.", "The magnetic order is undecided, since the lowest states are too close to rank with confidence.", "The ground state leaves out spin–orbit coupling, which is strong on Ru, and can change or remove the moments, and with them the order and any gap."]}, "run_times": {"this_property": ["The learned potential PET-OMat, relaxations of a supercell with an antisite pair (96 atoms, 6 defect positions): 81 s on 16 vCPUs (AMD EPYC).", "r²SCAN relaxation in a fixed cell, 5 runs (96 atoms, 16 k-points, spin-polarised): from 3.0 min (5 steps) to 5.0 min (7 steps) on 16 vCPUs (AMD EPYC), summing to 20 min.", "r²SCAN single point, 4 runs (96 atoms, 16 k-points, spin-polarised): 2.3 to 2.9 min each on 16 vCPUs (AMD EPYC), summing to 10 min.", "r²SCAN single point, 2 runs (24 atoms, spin-polarised): 66 s (64 k-points) and 9.6 min (540 k-points) on 4 vCPUs.", "r²SCAN single point (96 atoms, 135 k-points, spin-polarised): 9.8 min on 32 vCPUs (AMD EPYC).", "Together these used 14 vCPU-hours.", "Its runs, timed or not, include those on the perfect crystal."]}}